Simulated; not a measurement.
{"fragment": "BH3", "formula": "BH3", "covered_by": "Cl*, 6 in the cell, or 5.6 a nm²", "face": "Rh(211)", "about": "Part of a network of reactions for the thermal atomic layer deposition of Rh on itself. The slab was cut from the crystal at rev-vdW-DF2's lattice (a = 3.811 Å), and is 8.4 Å thick, with its lowest 50% of atoms held. It has (111) terraces three atoms wide, between (100) steps. In rev-vdW-DF2's tests of this slab with Cl, CO and an adatom, a finer k-mesh than the energies' moved an energy of adsorption by up to 0.02 eV (1.3%), a wider cell (where the site was the same) by 0.006 eV (0.4%), and more held layers by 0.03 eV (1.7%), where the percentages are of those energies' mean size. The clean slab has no moment in rev-vdW-DF2, but r²SCAN+rVV10 has a magnetic state that is 2 meV an atom lower, which isn't used.", "method": "Plane-wave PAW DFT in our DFT code. rev-vdW-DF2 made the structures and vibrations, from starts that learned potentials proposed, and r²SCAN+rVV10, optB88-vdW and RPBE are single points on those structures. optB88-vdW is close kin to rev-vdW-DF2, so their agreement shows little. RPBE has no dispersion, so it binds large fragments too weakly, to the slab and to each other. A star marks what is adsorbed. Energies are electronic, with no zero-point energy unless they say so. PET-MAD ran with D3 dispersion. The slab is Rh72, with its lowest 36 atoms held, in a cell of 1.07 nm² by 22.5 Å, with a dipole correction. Its k-mesh is 2×2 shifted for structures and 3×3 for energies, which are extrapolated from a Gaussian smearing of 0.2 eV. Each energy had a search for lower electronic states. rev-vdW-DF2's also tested for a magnet, and the other methods have spin only where it found one. In a bond or a structure the slab's atoms are marked (s) and the layer's (l), and z is from the slab's highest atom under the layer alone. Atoms count as bonded within 1.22 times the sum of their covalent radii plus 0.1 Å, and hollows of different stacking aren't told apart. Wavenumbers are with the slab held still, so by the reduced mass the stretch of a bond to one of its atoms is too low, by up to about half where that atom is much the lighter. The layer is held still too, so the stretch of a heavy atom's bond to one of its light atoms can be several times too low. The layer's copies are spectators, and whatever the equation names is added to them. Every structure has that same count, which stay whole on the slab but are arranged anew, and its energy is taken against the layer alone, as its own search arranged it, which needn't be the lowest way. What is added can squeeze the spectators into the rest of a small cell, which can cost more than on a wide face at this coverage. Only a metal atom that is added, bare or in a complex, may bond to spectators, and not if one of its ligands is their like. Any other bond to one counts as another species, and so as another step. Whether such a layer would form, or last at a process's temperature, isn't tested here.", "the_layer_alone_in_rev-vdW-DF2": {"copies_by_their_bonds": {"Cl to 3 Rh": 3, "Cl to 2 Rh": 3}}, "known_errors": ["Against 9 binding energies of H, O and small molecules on Ru, Rh and Ir, derived from measurements, the mean absolute error was 0.33 eV (29% of the mean size) in rev-vdW-DF2, 0.49 (43%) in r²SCAN+rVV10, 0.33 (29%) in optB88-vdW and 0.29 (25%) in RPBE. In rev-vdW-DF2, all of them were too strong. RPBE's error is mostly that of NH₃ and two alkanes, which it binds too weakly or not at all. In rev-vdW-DF2, 7 differences between them of over 0.2 eV (0.61 on average) were 25% off, and 100% had the right sign. So rev-vdW-DF2 missed our pass mark (0.2 eV and 25%, with differences under 50% off and 85% right in sign). Trends between faces are barely tested. No measured case had a halogen, a precursor or a large ligand, or was on Mo or a compound.", "That check is of clean faces. Among spectators only two values were checked, water's binding among O on Ru and CO's barrier to burning among O on Rh (with 0.44 of a layer, against the measured 0.5), and the mean absolute error was 0.18 eV (20% of the mean size) in rev-vdW-DF2, 0.33 (37%) in r²SCAN+rVV10, 0.18 (21%) in optB88-vdW and 0.27 (30%) in RPBE. These are too few for a pass.", "A lower arrangement may exist. A fragment that is no step's reactant has seldom had such a start.", "Of 161 random states and tops on covered faces, a search twice as long from another seed found one lower by over 0.1 eV for 29 (18%), by 1.12 eV at most, and only a higher one for 25. It found one for 1 of the 2 that had none.", "In 14 random cases with no spin in the narrower cells, VASP's r²SCAN+rVV10 gave the saddles' heights over their two ends within 0.008 eV of this program's on average (1.0% of their mean size), and 0.04 eV at worst."], "search": "The learned potential PET-MAD relaxed 68 starts, and then 32 changes to the lowest. Some were set aside, as it broke up (14 starts); it bonded to a spectator (12 starts). Another learned potential relaxed the lowest again. DFT relaxed 5 of the proposed structures.", "reaction": "BH3(g) → BH3*", "its_energy_eV": {"covered": {"rev-vdW-DF2": -1.94, "r²SCAN+rVV10": -2.35, "optB88-vdW": -1.56, "RPBE": -0.91, "range": "1.44 eV, 85% of their mean size (0.79 eV without RPBE)", "signs": "agree"}, "clean": {"rev-vdW-DF2": -2.74, "r²SCAN+rVV10": -3.06, "optB88-vdW": -2.51, "RPBE": -2.15}}, "rise_from_the_clean_face_eV": {"rev-vdW-DF2": 0.8, "r²SCAN+rVV10": 0.71, "optB88-vdW": 0.96, "RPBE": 1.25, "range": "0.54 eV, 58% of their mean size (0.25 eV without RPBE)", "signs": "agree"}, "in_rev-vdW-DF2": {"bonded": "B to 5 Rh; H to 1 Rh (×2); H to 2 Rh", "bonded_on_the_clean_face": "B to 3 Rh; H to 1 Rh (×3)", "bonds_to_the_slab_Å": {"B1–Rh(s)": [2.12, 2.19, 2.33, 2.36, 2.61], "H2–Rh(s)": [1.84], "H3–Rh(s)": [1.82, 1.83], "H4–Rh(s)": [1.78]}, "own_bonds_Å": {"B1–H2": 1.33, "B1–H3": 1.49, "B1–H4": 1.33}, "bader_charge_e": -0.07, "bader_charges_e": {"B1": 0.84, "H2": -0.37, "H3": -0.21, "H4": -0.34}, "work_function_eV": {"the_layer_alone": 5.68, "with_it": 5.46}, "wavenumbers_cm-1": "266 331 394 475 607 780 824 918 1228 1276 1659 1702", "to_the_nearest_spectators_Å": ["H4–Cl(l) 3.46", "H3–Cl(l) 3.53", "H2–Cl(l) 3.57"], "structure_Å": "B1 0.00 0.00 0.15; H2 0.73 0.88 0.82; H3 -1.34 0.65 0.30; H4 -0.04 -0.92 1.12; Rh(s) -1.09 0.99 -1.47; Rh(s) 1.00 -0.74 -1.57; Rh(s) 1.35 1.75 -0.69; Rh(s) -0.33 -2.30 0.04; Rh(s) -2.50 -0.74 -0.02; Cl(l) -1.57 -4.02 1.27; Cl(l) -4.23 -0.89 1.62; Cl(l) -0.25 4.23 1.59"}, "run_times": ["a search for a fragment's layers with the learned potential PET-MAD (90 atoms): 3,252 s on 16 vCPUs (AMD EPYC).", "anneals by molecular dynamics, and relaxations with a learned potential, and not DFT (78 atoms): 102 s on one shared H100.", "relaxations with a learned potential, and not DFT, 2 runs (78 to 82 atoms): 1 s each on one shared H100.", "rev-vdW-DF2 relaxation of a slab in our DFT code, 9 runs (78 to 82 atoms): 85 to 184 s each on 16 vCPUs (AMD EPYC, Intel Xeon).", "rev-vdW-DF2 single point on a slab in our DFT code, with a search for lower electronic states, 4 runs (78 to 82 atoms): 28 to 529 s each on 16 vCPUs (AMD EPYC, Intel Xeon).", "a search for a fragment's poses with the learned potential PET-MAD (76 atoms): 149 s on 16 vCPUs (Intel Xeon).", "a search for a fragment's poses among spectators with the learned potential PET-MAD (82 atoms): 333 s on 16 vCPUs (AMD EPYC).", "r²SCAN+rVV10 single point on a slab in our DFT code, with a search for lower electronic states, 2 runs (78 to 82 atoms): 156 to 190 s each on 16 vCPUs (AMD EPYC).", "optB88-vdW single point on a slab in our DFT code, with a search for lower electronic states, 2 runs (78 to 82 atoms): 44 to 147 s each on 16 vCPUs (AMD EPYC, Intel Xeon).", "RPBE single point on a slab in our DFT code, with a search for lower electronic states, 2 runs (78 to 82 atoms): 46 to 47 s each on 16 vCPUs (AMD EPYC).", "rev-vdW-DF2 force constants of an adsorbate by finite differences in our DFT code (82 atoms): 363 s on 16 vCPUs (AMD EPYC)."]}